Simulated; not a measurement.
{"material": "amorphous Ge₃₈As₂₁Se₄₁", "nominal_atomic_percent": {"As": 21.0, "Ge": 38.0, "Se": 41.0}, "how_its_cells_were_made": "A learned potential (a NEP) cooled 6 melts of about 100 atoms (starting temperature 1200 K) at 0.7 K/ps, under 0.3 GPa, and another, PET-MAD, annealed them. VASP, in r²SCAN+rVV10 without spin, then relaxed each glass's atoms and volume at 0 K. The melts were cooled under a load, which was chosen to bring six trial glasses near their measured densities. So fast a quench leaves more disorder than a real glass has, and the composition may really crystallise or unmix.", "cells": 6, "density": {"method": "The volume that VASP's r²SCAN+rVV10 gave after the learned potential's quench.", "known_error": "It was about 4% under the measured density in 32 chalcogenide glasses and films.", "g_per_cm3": 4.73}, "thermal_conductivity": {"method": "Calculated by the harmonic theory of Allen and Feldman, in r²SCAN+rVV10 without spin, by our plane-wave PAW DFT code. That relaxed each cell's atoms again at its volume, to 0.003 eV/Å, and found its force constants by perturbation theory, at 300 eV and Γ. They were interpolated to 4×4×4 wavevectors, with the long-ranged forces of the Born charges. Those forces are left out in cells 1, 4 and 5, and the levels there are smeared by 0.05 eV. A mode's diffusivity sums its couplings to the others by the heat flux, and we gave that sum's delta function a Gaussian's standard deviation of 0.42 to 0.46 meV, which is four spacings of the lower half of the modes. The modes have Bose–Einstein statistics, and the structure is frozen at every temperature. Anharmonicity, the long free paths of sound waves, any electrons' heat and a film's interfaces are left out.", "known_error": "It usually reads low, and it failed its check on changes. For about 35 chalcogenide glasses and films at room temperature, it gave a median of about 0.75 of the measured value, and 0.6 to 1.15 for eight in ten. Most bulk selenides read about 0.7, as did Ge₂Sb₂Te₅, the best-measured film, while one laboratory's films and two Te-rich glasses mostly read high. It followed the changes among bulk Ge–Ga–Se glasses, but among like tellurides it did worse than assuming none. Other temperatures are unchecked, and many such glasses soften or crystallise below 600 K.", "numerical_tests": "In tests on about ten chalcogenide cells, another k-point moved the value at 300 K by up to 4%, and the recommended 500 eV by about 1% at most. Leaving out the Born charges' forces lowered it by 2 to 6%. VASP's force constants, with our own sum, gave 7% more in one cell. Twice the atoms moved GeSe₂'s by −1 ± 3%.", "at_300_k_w_per_m_k": 0.188, "its_standard_error_over_the_cells": 0.002, "by_cell_at_300_k_w_per_m_k": {"1": 0.181, "2": 0.187, "3": 0.192, "4": 0.19, "5": 0.181, "6": 0.194}, "thermal_diffusivity_at_300_k_mm2_per_s": 0.127, "by_temperature_w_per_m_k": {"100 K": 0.167, "150 K": 0.179, "200 K": 0.184, "250 K": 0.186, "300 K": 0.188, "400 K": 0.189, "500 K": 0.19, "600 K": 0.19}, "notes_on_the_results": {"cautions": ["Cell 1: Its response to a field was very uneven, or off by over 10% by the program's estimate, so it was run again without the field.", "Cell 5: Its response to a field was very uneven, or off by over 10% by the program's estimate, so it was run again without the field."]}}, "minimum_thermal_conductivity": {"method": "Cahill and Pohl's formula, for comparison, with the speeds of sound from Voigt's averages of VASP's r²SCAN+rVV10 elastic constants. For those a learned potential proposed how the ions follow a strain.", "known_error": "It reads high. For about 35 chalcogenides, the value at 300 K was a median 1.3 times the measured one, and 1.1 to 2.1 for eight in ten. Such cells' Young's moduli average about 14% under the measured ones, so the speeds are probably a little low.", "longitudinal_and_transverse_speeds_km_per_s": [2.88, 1.64], "at_300_k_w_per_m_k": 0.38, "at_high_temperature_w_per_m_k": 0.39}, "thermodynamics": {"method": "Our harmonic sums over the same r²SCAN+rVV10 modes of our DFT code, at constant volume.", "known_error": "They weren't checked against measurements. They leave out anharmonicity, expansion, the glass transition and the configurational entropy.", "heat_capacity_j_per_g_k": {"100 K": 0.223, "150 K": 0.27, "200 K": 0.293, "250 K": 0.305, "300 K": 0.312, "400 K": 0.319, "500 K": 0.323, "600 K": 0.325}, "vibrational_entropy_at_300_k_j_per_k_and_mole_of_atoms": 38.8, "zero_point_energy_mev_per_atom": 27.9}, "vibrations": {"method": "Our sums over the same harmonic r²SCAN+rVV10 modes and Allen–Feldman diffusivities of our DFT code, with the cells pooled. A participation ratio is 1 where all atoms share a mode's energy equally.", "known_error": "They weren't checked against measurements. In four cells of various glasses, VASP's wavenumbers agreed within about 5 cm⁻¹ (root mean square). So small a cell describes the lowest band poorly, and overstates a localised mode's participation ratio.", "columns": ["per cent of the modes", "their mean diffusivity in mm²/s", "per cent of the conductivity at 300 K", "their mean participation ratio at Γ", "per cent of the infrared intensity at Γ, by the Born charges of cells 2, 3 and 6"], "by_wavenumber_per_cm": {"0 to 20": [0.9, 0.902, 6.8, 0.37, 0.1], "20 to 40": [5.7, 0.38, 18.0, 0.46, 1.5], "40 to 60": [9.3, 0.263, 20.3, 0.47, 2.6], "60 to 80": [10.7, 0.204, 17.9, 0.49, 3.2], "80 to 100": [10.8, 0.159, 14.1, 0.48, 5.0], "100 to 120": [8.8, 0.123, 8.7, 0.45, 5.0], "120 to 140": [5.9, 0.083, 3.9, 0.32, 6.6], "140 to 160": [3.3, 0.04, 1.1, 0.19, 3.3], "160 to 180": [4.9, 0.035, 1.3, 0.19, 6.6], "180 to 200": [5.8, 0.034, 1.5, 0.19, 8.9], "200 to 220": [6.4, 0.028, 1.4, 0.17, 12.0], "220 to 240": [7.1, 0.029, 1.5, 0.17, 12.6], "240 to 260": [8.1, 0.029, 1.7, 0.19, 14.6], "260 to 280": [6.3, 0.025, 1.2, 0.15, 7.3], "280 to 300": [4.6, 0.016, 0.5, 0.09, 8.4], "300 to 320": [1.3, 0.006, 0.0, 0.05, 2.4]}}, "dielectric_response": {"method": "Perturbation theory in r²SCAN+rVV10 by our DFT code, on one shifted k-point, with the ions' part from the harmonic modes at Γ. One soft mode can dominate that part in a cell, so these are medians over cells 2, 3 and 6.", "known_error": "These weren't checked against measurements, and defect levels in a quenched cell's gap can inflate them. In 99 chalcogenide cells the electronic constant was a median 6% above that of a method in VASP, and the static one 9%. In cells 2, 3 and 6, the program warned that the k-points may be too few for this response.", "electronic_dielectric_constant": 11.4, "static_dielectric_constant": 19.1, "mean_born_charges_e": {"As": -0.05, "Ge": 1.98, "Se": -1.8}}, "run_times": ["r²SCAN+rVV10 relaxation, perturbation theory with a field and Allen–Feldman sums in our DFT code, 5 runs (97 to 103 atoms): 729 to 1,091 s each on 16 vCPUs (AMD EPYC).", "r²SCAN+rVV10 relaxation, perturbation theory and Allen–Feldman sums in our DFT code, 3 runs (97 to 103 atoms): 708 to 1,022 s each on 16 vCPUs (AMD EPYC)."]}